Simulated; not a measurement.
{"formula": "AlAs", "crystal": "AlAs", "space_group": "F-43m", "property": "how much a point defect lowers the lattice thermal conductivity", "of": {"defect": "Sb on Al's site", "site": "4a (0, 0, 0)", "charge": 2, "unpaired_electrons": 0, "guest's_distance_from_that_site_in_r²SCAN_Å": 0.01, "masses_amu": {"Sb": 121.8, "Al": 27.0}, "1e20_per_cm3_as_percent_of_the_atoms": 0.23}, "series": ["Defects on Al's site in AlAs, at a charge of +2, as scatterers of heat", "Sb on Al's site in AlAs, at each charge, as a scatterer of heat", "Sb on Al's site in different crystals, at a charge of +2, as a scatterer of heat"], "method": {"programs": "VASP 6.6.1 for the forces, phono3py 4.13 for three-phonon scattering and the Boltzmann equation, FourPhonon 1.3 for four-phonon scattering, and our own scripts for the sum over the three lowest branches, isotope scattering (by Tamura's formula), relaxations, force constants and T-matrix", "steps": ["The defect's spin and starting structure were taken from a separate search of ours in VASP, among several structures. By that search's energies in r²SCAN, set against HSE06's band edges, this is its stable charge for Fermi levels from 0 to 0.89 eV above the valence-band top, in a gap of 2.09 eV.", "It was relaxed in r²SCAN in supercells of 64 and 216 sites, and from r²SCAN's structure in HSE06 and in PBEsol in 64, each at that method's own lattice constants, in a uniform background charge. Since one k-point can distort a defect in the small supercell, r²SCAN relaxed it there with 4 symmetric ones, and the force that one alone then leaves was taken out of the other two methods' relaxations. Its distances and stretching constants are given for the large supercell in r²SCAN, and for the small one in the other two.", "In each of those, force constants were calculated for the guest and its first neighbours, and for any far-moved or spin-bearing atoms and their neighbours, by moves of ±0.02 Å, with symmetry used for equivalent atoms. In r²SCAN's small supercell that was done for the nearest 17 atoms, out to about the second neighbours, and every method takes the outer ones' part from there. HSE06 and PBEsol take the change from the small supercell to the large one from r²SCAN. Further out, to about 11 Å, the change in the force constants comes from the defect's strain and the pure crystal's third-order constants.", "Each phonon's rate of scattering is the T-matrix's, which holds to all orders for one defect in an endless crystal (after Mingo and others, 2010). It's averaged over the defect's orientations, multiplied by the concentration, and added to the phonon's other rates. A rate that is given for a frequency is a weighted mean over the phonons within about 12% of it, each scaled to it as the fourth power (or within about 20% and as the square, for the pure crystal's). So near a sharp resonance it can be far from the rate at that very frequency. Mass and bonds interfere, so their separate parts don't add up to the whole. A resonance here is a frequency at which one scattering channel's phase shift rises through an odd multiple of π/2, where that channel scatters as strongly as it can. It may be sharp or very broad, and is counted only if the shift goes on by at least 0.1π before it falls back. The shifts are found with the crystal's spectrum smoothed over about 0.2% of its highest frequency, so a resonance that needs a sharper feature of that spectrum, such as a flat band's edge, isn't counted. In 200 tests on coarser grids of frequencies and wavevectors, 96% gave the same result within 3%. In the others the lowest resonance moved by up to 60%, or was found on only one grid.", "The pure crystal was relaxed in each method, at 0 K and with no thermal expansion. HSE06's was relaxed in r²SCAN with the hybrid's change in the forces and stress added, as found in a supercell of 64 atoms.", "Its harmonic force constants come from moving each atom by ±0.02 Å, in r²SCAN in a supercell of 216 atoms. HSE06's and PBEsol's are those, plus the method's own difference from r²SCAN in 64 atoms. Each supercell has one k-point, away from Γ, and a cutoff of 420 eV. The dipoles' long-range part has VASP's Born charges in PBEsol, and the electronic permittivity in r²SCAN from our DFT code. It's multiplied by 0.99 in HSE06 and 0.89 in PBEsol, as fitted to their distant force constants.", "Its third- and fourth-order constants were fitted to the forces in small, randomly shaken supercells, in r²SCAN and in PBEsol. HSE06 has no fit of its own. It takes r²SCAN's, with the third order multiplied by 1.01, the ratio of the two methods' cubic forces in one shaken supercell.", "The conductivity is the lattice's alone, with three-phonon, four-phonon and natural isotope scattering, and is a mean over directions unless one is named. Relaxation times were summed over a mesh of 29,791 wavevectors, except in the three lowest branches, which our own script summed over 6,000 distinct ones that crowd towards Γ. There the three- and four-phonon rates are interpolated, with the three-phonon ones near Γ calculated on meshes two and four times as fine. For longer waves than were calculated, both are taken to fall as the square of the frequency. What the full solution of the Boltzmann equation adds to the relaxation times' result was taken from a mesh of 9,261 wavevectors, and the tunnelling between branches was added."], "known_error": "This method missed our pass mark against measurements at 300 K. For 11 impurities that give few free carriers, r²SCAN's added thermal resistivity is typically off by a factor of 1.6, either way, where the mark was 1.5. The worst three are off by 2.5 to 3, and the conductivity itself typically by 22%. Of 21 pairs of their samples that differ clearly, 15 are in the right order. A twelfth impurity gave no result. It's much worse for dopants that give free carriers. For five in Si, 3C-SiC and GaN, the measured added resistivity is typically four times r²SCAN's, and can be far more, probably because the carriers' own scattering is left out. So these values aren't those of a crystal with that many free carriers. The change in the force constants is cut off beyond the nearest atoms, in every method alike. Against r²SCAN's own forces for a frozen sound wave, on ten dopants, that put the bonds' part of the scattering off by about 10% in the middle of the acoustic band, and by a typical factor of 1.5 (2.7 at worst) at the lowest frequencies tested, either way. Against published calculations of 12 defects, r²SCAN's added resistivity is within 40% for nine. For three shallow dopants it's about two to four times smaller than theirs, which we haven't explained."}, "results": {"r²SCAN": {"mean_conductivity_at_300_K_without_free_carriers_W_per_m_K": {"pure": 99.9, "1e17 per cm³": 99.5, "1e18 per cm³": 96.2, "1e19 per cm³": 75.4, "1e20 per cm³": 35.0, "1e21 per cm³": 12.3}, "defects_per_cm3_that_lower_it_by": {"a tenth": 3e+18, "half": 4.1e+19}, "with_1e20_defects_per_cm3": {"fall_at_300_K_percent": 65, "added_thermal_resistivity_at_300_K_m_K_per_kW": 19, "conductivity_at_300_K_with_part_of_the_scattering_W_per_m_K": {"the change of mass alone": 40.8, "the change of the bonds alone": 62.6}, "other_conductivities_W_per_m_K": {"at 200 K": {"pure": 173, "with_defects": 47.4}, "at 400 K": {"pure": 68.4, "with_defects": 28.4}, "at 600 K": {"pure": 39.9, "with_defects": 20.8}, "with boundaries that limit free paths to 20 nm, at 300 K": {"pure": 9.52, "with_defects": 6.91}, "with boundaries that limit free paths to 100 nm, at 300 K": {"pure": 27.6, "with_defects": 14.1}, "with boundaries that limit free paths to 1000 nm, at 300 K": {"pure": 68.7, "with_defects": 23.8}}, "below_which_half_of_the_heat_is_carried_by_relaxation_times_at_300_K": {"frequency_THz": {"pure": 2.5}, "free_path_nm": {"pure": 350}}, "mean_scattering_rates_of_phonons_at_300_K_per_ns": {"0.5 THz": {"by_the_defects": 0.031, "by_their_mass_alone": 0.027, "by_their_bonds_alone": 0.0038, "in_the_pure_crystal": 1.0}, "1 THz": {"by_the_defects": 0.72, "by_their_mass_alone": 0.58, "by_their_bonds_alone": 0.099, "in_the_pure_crystal": 3.3}, "1.5 THz": {"by_the_defects": 6.7, "by_their_mass_alone": 5.5, "by_their_bonds_alone": 0.64, "in_the_pure_crystal": 4.8}, "2 THz": {"by_the_defects": 59, "by_their_mass_alone": 55, "by_their_bonds_alone": 2.9, "in_the_pure_crystal": 7.1}, "3 THz": {"by_the_defects": 78, "by_their_mass_alone": 45, "by_their_bonds_alone": 44, "in_the_pure_crystal": 18}, "4 THz": {"by_the_defects": 46, "by_their_mass_alone": 31, "by_their_bonds_alone": 22, "in_the_pure_crystal": 54}}}, "lowest_resonance": "none up to 4.5 THz, below which over 90% of the pure crystal's heat is carried", "the_guest's_neighbours": [{"to": "4 As", "distance_Å": 2.62, "stretching_constant_eV_per_Å2": 6.0}], "Al's_neighbours_in_the_pure_crystal": [{"to": "4 As", "distance_Å": 2.46, "stretching_constant_eV_per_Å2": 5.8}], "principal_stiffnesses_against_moving_that_atom_alone_eV_per_Å2": {"Sb": [11.6, 11.6, 11.6], "Al in the pure crystal": [10.1, 10.1, 10.1]}}, "HSE06": {"mean_conductivity_at_300_K_without_free_carriers_W_per_m_K": {"pure": 99.6, "1e17 per cm³": 99.2, "1e18 per cm³": 96.2, "1e19 per cm³": 76.6, "1e20 per cm³": 35.9, "1e21 per cm³": 12.4}, "defects_per_cm3_that_lower_it_by": {"a tenth": 3.3e+18, "half": 4.5e+19}, "with_1e20_defects_per_cm3": {"fall_at_300_K_percent": 64, "added_thermal_resistivity_at_300_K_m_K_per_kW": 18, "conductivity_at_300_K_with_part_of_the_scattering_W_per_m_K": {"the change of mass alone": 40.9, "the change of the bonds alone": 65.3}, "other_conductivities_W_per_m_K": {"at 200 K": {"pure": 173, "with_defects": 48.5}, "at 400 K": {"pure": 68.3, "with_defects": 29.2}, "at 600 K": {"pure": 40.2, "with_defects": 21.4}, "with boundaries that limit free paths to 20 nm, at 300 K": {"pure": 9.58, "with_defects": 7.02}, "with boundaries that limit free paths to 100 nm, at 300 K": {"pure": 27.6, "with_defects": 14.5}, "with boundaries that limit free paths to 1000 nm, at 300 K": {"pure": 68.2, "with_defects": 24.6}}, "below_which_half_of_the_heat_is_carried_by_relaxation_times_at_300_K": {"frequency_THz": {"pure": 2.5}, "free_path_nm": {"pure": 360}}, "mean_scattering_rates_of_phonons_at_300_K_per_ns": {"0.5 THz": {"by_the_defects": 0.03, "by_their_mass_alone": 0.027, "by_their_bonds_alone": 0.0032, "in_the_pure_crystal": 1.1}, "1 THz": {"by_the_defects": 0.68, "by_their_mass_alone": 0.59, "by_their_bonds_alone": 0.084, "in_the_pure_crystal": 3.3}, "1.5 THz": {"by_the_defects": 6.0, "by_their_mass_alone": 5.7, "by_their_bonds_alone": 0.54, "in_the_pure_crystal": 4.5}, "2 THz": {"by_the_defects": 47, "by_their_mass_alone": 60, "by_their_bonds_alone": 2.6, "in_the_pure_crystal": 7.2}, "3 THz": {"by_the_defects": 75, "by_their_mass_alone": 43, "by_their_bonds_alone": 41, "in_the_pure_crystal": 19}, "4 THz": {"by_the_defects": 43, "by_their_mass_alone": 31, "by_their_bonds_alone": 19, "in_the_pure_crystal": 46}}}, "lowest_resonance": "none up to 4.5 THz, below which over 90% of the pure crystal's heat is carried", "the_guest's_neighbours": [{"to": "4 As", "distance_Å": 2.6, "stretching_constant_eV_per_Å2": 6.6}], "Al's_neighbours_in_the_pure_crystal": [{"to": "4 As", "distance_Å": 2.46, "stretching_constant_eV_per_Å2": 5.9}], "principal_stiffnesses_against_moving_that_atom_alone_eV_per_Å2": {"Sb": [12.3, 12.3, 12.3], "Al in the pure crystal": [10.2, 10.2, 10.2]}}, "PBEsol": {"mean_conductivity_at_300_K_without_free_carriers_W_per_m_K": {"pure": 70.6, "1e17 per cm³": 70.4, "1e18 per cm³": 68.8, "1e19 per cm³": 57.4, "1e20 per cm³": 29.7, "1e21 per cm³": 10.9}, "defects_per_cm3_that_lower_it_by": {"a tenth": 4.4e+18, "half": 6.4e+19}, "with_1e20_defects_per_cm3": {"fall_at_300_K_percent": 58, "added_thermal_resistivity_at_300_K_m_K_per_kW": 19, "conductivity_at_300_K_with_part_of_the_scattering_W_per_m_K": {"the change of mass alone": 34.6, "the change of the bonds alone": 49.3}, "other_conductivities_W_per_m_K": {"at 200 K": {"pure": 122, "with_defects": 40.7}, "at 400 K": {"pure": 48.3, "with_defects": 23.8}, "at 600 K": {"pure": 28.2, "with_defects": 16.9}, "with boundaries that limit free paths to 20 nm, at 300 K": {"pure": 8.2, "with_defects": 6.04}, "with boundaries that limit free paths to 100 nm, at 300 K": {"pure": 21.5, "with_defects": 12.0}, "with boundaries that limit free paths to 1000 nm, at 300 K": {"pure": 47.8, "with_defects": 20.2}}, "below_which_half_of_the_heat_is_carried_by_relaxation_times_at_300_K": {"frequency_THz": {"pure": 2.1}, "free_path_nm": {"pure": 310}}, "mean_scattering_rates_of_phonons_at_300_K_per_ns": {"0.5 THz": {"by_the_defects": 0.04, "by_their_mass_alone": 0.034, "by_their_bonds_alone": 0.0054, "in_the_pure_crystal": 1.4}, "1 THz": {"by_the_defects": 1.0, "by_their_mass_alone": 0.81, "by_their_bonds_alone": 0.15, "in_the_pure_crystal": 3.4}, "1.5 THz": {"by_the_defects": 11, "by_their_mass_alone": 10, "by_their_bonds_alone": 0.99, "in_the_pure_crystal": 5.1}, "2 THz": {"by_the_defects": 88, "by_their_mass_alone": 85, "by_their_bonds_alone": 11, "in_the_pure_crystal": 14}, "3 THz": {"by_the_defects": 63, "by_their_mass_alone": 28, "by_their_bonds_alone": 42, "in_the_pure_crystal": 35}, "4 THz": {"by_the_defects": 39, "by_their_mass_alone": 24, "by_their_bonds_alone": 24, "in_the_pure_crystal": 43}}}, "lowest_resonance": "none up to 4.4 THz, below which over 90% of the pure crystal's heat is carried", "the_guest's_neighbours": [{"to": "4 As", "distance_Å": 2.62, "stretching_constant_eV_per_Å2": 5.9}], "Al's_neighbours_in_the_pure_crystal": [{"to": "4 As", "distance_Å": 2.46, "stretching_constant_eV_per_Å2": 5.8}], "principal_stiffnesses_against_moving_that_atom_alone_eV_per_Å2": {"Sb": [10.8, 10.8, 10.8], "Al in the pure crystal": [9.6, 9.6, 9.6]}}}, "agreement": "At 300 K, 1e20 of these defects per cm³ lower the mean conductivity by 65% in r²SCAN, 64% in HSE06 and 58% in PBEsol. So the methods agree closely on the added resistivity, whose largest value is 1.09 times the smallest. Beside that of the Al that it replaces, the guest's mean stiffness is 15% higher in r²SCAN, 21% higher in HSE06 and 13% higher in PBEsol. In every method the change of mass alone scatters more than that of the bonds. None of them has a resonance in the range that was searched.", "structure": {"host": {"cell_in_Å": {"r²SCAN": {"a": 5.677}, "HSE06": {"a": 5.676}, "PBEsol": {"a": 5.682}}, "sites_in_r²SCAN": [["Al", "4a", 0.0, 0.0, 0.0], ["As", "4c", 0.25, 0.25, 0.25]], "starting_structure": "a measured one from the Crystallography Open Database"}, "the_guest's_place_in_r²SCAN_as_fractions_of_the_cell": [0.999, 0.999, 0.001], "nearby_atoms_in_r²SCAN_in_Å_from_the_guest_with_x_along_a_and_y_in_the_plane_of_a_and_b": [["Sb", 0.0, 0.0, 0.0], ["As", 1.52, 1.52, 1.5], ["As", -1.51, -1.51, 1.51], ["As", -1.5, 1.52, -1.52], ["As", 1.52, -1.5, -1.52], ["Al", -2.89, -2.89, -0.06], ["Al", -2.89, -0.05, -2.9], ["Al", 2.9, -0.05, 2.89], ["Al", 0.06, -2.89, 2.89], ["Al", 2.9, -2.89, 0.05], ["Al", -0.05, -2.89, -2.9], ["Al", -2.89, 2.9, 0.05], ["Al", -2.89, 0.06, 2.89], ["Al", -0.05, 2.9, 2.89], ["Al", 2.9, 2.9, -0.06], ["Al", 0.06, 2.9, -2.9], ["Al", 2.9, 0.06, -2.9]]}, "notes": {"on all the methods": ["These values are for this defect alone, spread at random, with no clusters or precipitates. The higher concentrations may be far more than the crystal can dissolve.", "A charged defect comes with free carriers or with other defects that balance its charge, and their own scattering is left out, as is any heat that carriers conduct. For a shallow dopant, the free carriers can scatter more than the dopant does.", "The charge's pull on the ions is included only within the supercell. In 16 tests in r²SCAN, carrying it on to 11 Å by Coulomb's law typically raised the added resistivity by about 10% (from −4 to +21%), so it's probably a little low here, unless other charges screen that pull. The rates at the lowest frequencies typically rose by half, and at most nearly threefold, while some others fell. In 56 more tests it moved the lowest resonance by over 10% in about a tenth, and at most by a factor of two.", "Spin–orbit coupling is left out.", "In r²SCAN, the added resistivity at 1e20 per cm³ changes by 1% without the finest mesh of wavevectors, by relaxation times, and by 7% if the second neighbours' own force constants come from the strain alone.", "In the small supercell, one k-point leaves a force of up to 0.10 eV/Å in r²SCAN on the structure that was relaxed with several. So the defect feels its periodic images strongly there, and the other methods' differences from r²SCAN are less sure.", "The pure crystal's own force constants and scattering rates were calculated once beforehand, in 100 core-hours, which the runs below leave out.", "VASP prints its BRMIX warning once in a charged cell's first, rough run, since that starts from neutral atoms' density. That one is harmless."]}, "run_times": ["r²SCAN relaxation in VASP, 2 runs (64 to 216 atoms): 441 to 768 s each on 32 vCPUs (AMD EPYC, Intel Xeon).", "r²SCAN relaxation in VASP (64 atoms): 65 s on 16 vCPUs (AMD EPYC).", "r²SCAN force constants in VASP (64 atoms): 724 s on 16 vCPUs (AMD EPYC).", "the change in the force constants, and the supercell's stability, 4 runs: 1 to 3 s each on 4 vCPUs (AMD EPYC, Intel Xeon).", "r²SCAN force constants in VASP, 2 runs (216 atoms): 863 to 1,012 s each on 32 vCPUs (AMD EPYC, Intel Xeon).", "the T-matrix, and the Boltzmann equation in phono3py, 3 runs: 278 to 455 s each on 16 vCPUs (AMD EPYC, Intel Xeon).", "the scattering's phase shifts, for any resonances, 3 runs: 67 to 81 s each on 16 vCPUs (AMD EPYC, Intel Xeon).", "HSE06 relaxation in VASP (64 atoms): 469 s on 16 vCPUs (AMD EPYC).", "HSE06 force constants in VASP (64 atoms): 1,262 s on 16 vCPUs (AMD EPYC).", "PBEsol relaxation in VASP (64 atoms): 60 s on 16 vCPUs (AMD EPYC).", "PBEsol force constants in VASP (64 atoms): 129 s on 16 vCPUs (AMD EPYC)."]}